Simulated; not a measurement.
{"series": "Substitutional Co at the Frank partial of interstitial type in diamond-cubic elements", "what_changes": "the host", "about": "These values are gathered from the members' own records, and the series may have further members that aren't given here. A pair of members is compared in the methods that have both. The methods disagree on it if two put it in opposite orders, each by more than any stated margin, and it's otherwise too close to tell if one is within that margin. Signs are counted likewise. A percentage is null where the mean size is within the margin. Agreement between methods doesn't show that they're right.", "quantities": [{"quantity": "the binding energy at the best place found, with the Fermi level at mid-gap unless a note says otherwise, in eV (positive for attraction)", "methods_and_checks": ["Plane-wave PAW DFT, on periodic arrays of dislocations 1 to 4 nm apart. r²SCAN relaxed the structures, and the other methods are single points. This kind of calculation missed its small check against measurements. In Si, r²SCAN binds neutral O 44% and neutral B 90% more strongly than measured, and neutral Au 53% more weakly, though measurements average over sites. A weaker check of sites, mostly against images of nitride alloys, passed with 9 of 10: in eight cases in GaN, AlN and diamond (four from one experiment) r²SCAN puts the solute on the observed side of the core, as its size alone would, and in GaN it picks the dislocation that gathers more Al, but not the one that gathers more Mg. Binding energies in other hosts, and the charge levels, are unchecked."], "members": [{"member": "diamond", "note": "Its charge is −1 at the core and 0 in the perfect crystal.", "r²SCAN": 5.04, "HSE06": 5.0, "dielectric-dependent r²SCAN hybrid": 5.05}, {"member": "Si", "note": "Its charge is −1 at the core and −1 in the perfect crystal. The main value in HSE06 and the dielectric-dependent r²SCAN hybrid is for another structure at the core, which was relaxed with 2 μB, while r²SCAN's has 0.", "r²SCAN": 1.54, "HSE06": 1.8, "dielectric-dependent r²SCAN hybrid": 1.67}], "agreement": {"margin": 0.03, "all methods": {"on_each_member's_sign": {"agree": 2, "disagree": 0}, "on_each_pair's_order": {"agree": 1, "disagree": 0}}, "HSE06 against r²SCAN": {"on_each_member's_sign": {"agree": 2, "disagree": 0}, "on_each_pair's_order": {"agree": 1, "disagree": 0}, "mean_difference": 0.11, "mean_absolute_difference_as_percent_of_the_mean_size": 4.6, "mean_absolute_difference_in_changes_between_members_as_percent_of_their_mean_size": 8.6}, "dielectric-dependent r²SCAN hybrid against r²SCAN": {"on_each_member's_sign": {"agree": 2, "disagree": 0}, "on_each_pair's_order": {"agree": 1, "disagree": 0}, "mean_difference": 0.07, "mean_absolute_difference_as_percent_of_the_mean_size": 2.1, "mean_absolute_difference_in_changes_between_members_as_percent_of_their_mean_size": 3.4}}}]}